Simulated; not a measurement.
{"formula": "Mg5Ag4Ge", "space_group": "P4/mmm", "property": "relaxed structure and formation energy", "method": {"name": "r²SCAN", "program": "dft", "known_error": "On alloys and other crystals with few anions or none in our tests, it missed measured formation enthalpies by 0.05 eV per atom and volumes by 1.5% on average. Its competing phases and elements may have used any of our builds. Put on one zero, their energies agreed within 0.13 meV per atom in nine of ten, but about one magnetic run in fifty ended in another state."}, "notes": ["A learned potential took the relaxation's first steps, and DFT finished it. No distortion of lower symmetry was looked for, except any that an order of spins or orbitals brings, so the crystal may be unstable against one.", "The hull is built from a list of measured and predicted phases of these elements, in the same method. Most of those were relaxed by a learned potential and then loosely by DFT, which in a few left the potential's cell as it was.", "In our tests the cohesive energies of 22 transition metals missed by 0.4 eV per atom on average, and a compound carries its elements' errors in proportion.", "The states at the Fermi level are averaged over about 0.1 eV.", "A label such as Mg1 counts that element's sites, in the structure's order.", "The formation energy is relative to hcp Mg, fcc Ag and diamond Ge.", "Our list of phases has no other structure of this formula, so none was compared."], "values": {"formation_energy_eV_per_atom": -0.174, "energy_above_hull_meV_per_atom": 63, "cohesive_energy_eV_per_atom": 2.57, "band_gap_eV": 0.0, "states_at_fermi_level_per_eV_per_atom": 0.28, "unenhanced_sommerfeld_coefficient_mJ_per_K2_per_mol_of_atoms": 0.65, "density_g_per_cm3": 5.71, "volume_Å3_per_atom": 18.2, "magnetic_order": "none", "dimensions_of_bonding": 3, "is_polar": false, "nearest_neighbours_Å": {"Mg–Ag": 2.86, "Mg–Ge": 2.89}, "neighbours": {"Mg1": "8 Ag at 2.86 Å and 6 Mg (2 at 3.27 and 4 at 3.33 Å)", "Mg2": "8 Ag at 2.86 Å and 6 Mg (1 at 3.27, 1 at 3.28 and 4 at 3.33 Å)", "Mg3": "4 Ag at 2.88 Å, 4 Ge at 2.89 Å and 6 Mg (1 at 3.28, 4 at 3.33 and 1 at 3.34 Å)", "Ag1": "8 Mg at 2.86 Å and 6 Ag (1 at 3.25, 1 at 3.26 and 4 at 3.33 Å)", "Ag2": "8 Mg (4 at 2.86 and 4 at 2.88 Å), 5 Ag (1 at 3.25 and 4 at 3.33 Å) and 1 Ge at 3.33 Å", "Ge": "8 Mg at 2.89 Å, 4 Ge at 3.33 Å and 2 Ag at 3.33 Å"}, "lowest_mixture_of_other_formulas": [{"formula": "MgAg", "space_group": "Pm-3m", "share_of_atoms": 0.5, "formation_energy_eV_per_atom": -0.211, "structure_is_from": "the Materials Project"}, {"formula": "Mg2Ge", "space_group": "Fm-3m", "share_of_atoms": 0.3, "formation_energy_eV_per_atom": -0.351, "structure_is_from": "the Materials Project"}, {"formula": "MgAg3", "space_group": "Cmcm", "share_of_atoms": 0.2, "formation_energy_eV_per_atom": -0.13, "structure_is_by_analogy": true}], "energy_above_that_mixture_meV_per_atom": 63}, "structure": {"cell": {"a": 3.328, "c": 16.435}, "sites": [["Mg", "1a", 0, 0, 0], ["Mg", "2g", 0, 0, 0.1987], ["Mg", "2g", 0, 0, 0.3984], ["Ag", "2h", 0.5, 0.5, 0.0993], ["Ag", "2h", 0.5, 0.5, 0.2971], ["Ge", "1d", 0.5, 0.5, 0.5]], "relaxed_in": "r²SCAN", "before_relaxation": {"source": "a calculated one from the Alexandria database", "space_group": "P4/mmm", "cell": {"a": 3.328, "c": 16.874}, "sites": [["Mg", "1a", 0, 0, 0], ["Mg", "2g", 0, 0, 0.1961], ["Mg", "2g", 0, 0, 0.3946], ["Ag", "2h", 0.5, 0.5, 0.0984], ["Ag", "2h", 0.5, 0.5, 0.2943], ["Ge", "1d", 0.5, 0.5, 0.5]]}}, "notes_on_the_results": {"notes": ["The relaxed crystal is itself among the listed phases, one from Alexandria.", "No lower state came from starting with parallel spins."]}, "run_times": {"relaxation_and_ground_state": ["The learned potential PET-MAD, first guess at the structure, which DFT may not use (10 atoms): 12 s on 4 vCPUs (AMD EPYC).", "r²SCAN single point, 5 runs (10 atoms): from 10 s (256 k-points, light settings) to 17 s (256 k-points, spin-polarised, light settings) on 4 vCPUs (AMD EPYC), summing to 67 s.", "r²SCAN relaxation, 2 runs (10 atoms): 12 s (484 k-points, 6 steps) and 15 s (256 k-points, 10 steps) on 16 vCPUs (AMD EPYC).", "r²SCAN single point with band energies (10 atoms, 288 k-points, bands at 141 k-points): 12 s on 16 vCPUs (AMD EPYC).", "Together these used 16 vCPU-minutes."]}}